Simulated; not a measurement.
{"formula": "Ge2SeS", "space_group": "P2_1/m", "property": "phonon-limited carrier mobility", "of": {"carriers": "electrons"}, "method": {"name": "Iterated Boltzmann equation with all phonons and electron–phonon matrix elements in PBEsol at the structure given, dipoles and quadrupoles included, on bands that our own script fitted to HSE06's, with spin–orbit coupling in the bands but not in the permittivities", "program": "ABINIT 10.8.3, and our DFT code for HSE06's bands", "known_error": "It leaves out defects, dopants and two-phonon scattering, and in our tests on ten mobilities it gave 0.7 to 3.2 times the measured value, and typically 1.7 times."}, "notes": ["The mobility is the ordered model's. Order can split the bands' edges, and scattering by disorder is left out, so the disordered alloy's may be several times lower.", "The conductivity mass is the harmonic mean over three axes.", "The permittivities are PBEsol's, with its gap widened by 0.63 eV, as much as HSE06 widens it between PBEsol's edges. 1/ε∞ − 1/ε₀, together with the polar phonons' energy, sets how strongly those of long wavelength scatter. The polar phonons that scatter most may lie below the highest. At shorter wavelengths the scattering keeps more of PBEsol's own screening.", "Values without an axis are means over directions.", "The acoustic phonons' share is that of the resistivity's mean over directions, on the coarser mesh of wavevectors.", "The remaining notes are on the crystal's structure and ground state.", "The gap in r²SCAN+rVV10 is typically 20 to 30% too narrow, by our tests."], "caution": "Some of these results are doubtful; see the notes after them.", "values": {"drift_mobility_300K_cm2_per_V_s": 44, "principal_drift_mobility_300K_cm2_per_V_s": [29, 41, 62], "weighted_mobility_300K_cm2_per_V_s": 140, "diffusion_coefficient_300K_cm2_per_s": 1.1, "momentum_relaxation_time_300K_fs": 12, "acoustic_branches_share_of_resistance_to_nearest_5_percent": 10, "conductivity_mass_300K_in_electron_masses": 0.48, "principal_conductivity_mass_300K_in_electron_masses": [0.34, 0.49, 0.75], "density_of_states_mass_of_all_valleys_300K_in_electron_masses": 2.2, "effective_density_of_states_300K_1e19_per_cm3": 8.1, "modelled_seebeck_coefficient_at_1e18_per_cm3_300K_microvolt_per_K": -560, "modelled_highest_power_factor_300K_microwatt_per_cm_K2": 19, "electronic_permittivity": 11.9, "static_permittivity": 19.5, "highest_phonon_energy_meV": 38}, "structure": {"cell": {"a": 4.499, "b": 3.708, "c": 10.725, "beta": 90.54}, "sites": [["Ge", "2e", 0.1103, 0.25, 0.3669], ["Ge", "2e", 0.3631, 0.25, 0.8847], ["Se", "2e", 0.5082, 0.25, 0.6536], ["S", "2e", 0.9856, 0.25, 0.1462]], "relaxed_in": "r²SCAN+rVV10", "starting_structure": "an ordered model of a disordered alloy, made by putting other elements into a structure from the Materials Project or the Crystallography Open Database and relaxing it with the learned potential PET-OMat"}, "ground_state": {"method": "r²SCAN+rVV10", "program": "our DFT code", "energy_above_hull_meV_per_atom": 30, "magnetic_order": "none"}, "notes_on_the_results": {"notes": ["Of the electrons, 72% lie in four valleys near k = (0.04, 0.39, 0.08) in the cell's reciprocal vectors, 23% in four valleys near k = (0.17, 0.45, 0) in the cell's reciprocal vectors (21 meV further from the gap) and 4% in one valley at Γ (34 meV further from the gap). The valleys' places and number are PBEsol's. HSE06 can misplace one valley against another by 0.1 eV, which could change the mobility severalfold.", "The Seebeck coefficient and the power factor are from a model with these carriers alone, in which the conductivity is a power of the energy, fitted to the Boltzmann equation's solution. The power factor is the highest within the doping that the model covers, at about 10²⁰ per cm³. The model leaves out scattering by dopants, screening by their carriers, and phonon drag. In our tests on 19 samples of seven crystals, within the doping that it covers, the model gave 0.3 to 1.4 times the measured Seebeck coefficients, and typically 0.8 times. It gave 1.2 to 6 times four measured power factors. With a third as many wavevectors the power factor is 19% lower. On that mesh the mobility changes the other way, so the difference comes from the model's fitted exponent or the density-of-states mass.", "With PBEsol's own bands (conductivity mass 0.43 mₑ) and electronic permittivity (14.0), the mobility would be about 1.2 times as high. With a third as many wavevectors for the carriers, the mobility is 8% higher, so a finer mesh would probably lower it further. That is for the mean. The coarser mesh gives principal values of 34, 39 and 70.", "The mobility across the layers, which are taken as perfectly stacked, may be far too high. In the one crystal that we tested, the electrons' came out at five to seven times the measured one.", "The phonon that bends the layers is hard to interpolate, and its speed wasn't corrected, so the scattering by it may be wrong."]}, "run_times": {"this_property": ["ABINIT, PBEsol search for band valleys with its ground state (8 atoms, bands with spin–orbit coupling): 50 min on 32 vCPUs (Intel Xeon).", "ABINIT, PBEsol DFPT electron–phonon coupling with its ground state and iterative Boltzmann mobilities (8 atoms, 40-point q-mesh, k-meshes up to 38×36×14 near the band edge, bands with spin–orbit coupling): 5.6 h on 60 vCPUs (Intel Xeon)."]}}